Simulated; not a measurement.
{"formula": "Ag2HgGeTeS3", "space_group": "Cm", "property": "point defect", "of": {"defect": "Te vacancy"}, "method": {"name": "DD-RSH-CAM supercell at one k-point, with the atoms held where r²SCAN+rVV10 left them after a search in PBEsol, and corrected for its size", "program": "VASP 6.6.1, with our DFT code for the band gap and the permittivities, and pydefect 0.10.1 for the correction", "known_error": "Seven anion vacancies' levels were 0.2 eV from measured ones on average."}, "notes": ["Those differ slightly, which adds to the error of any difference between the runs, and can by itself fail a check.", "Charges from +2 to −2 were calculated, in a supercell of 48 atoms whose images lie 10.8 Å apart. There, at one mean-value k-point, away from Γ, VASP relaxed 14 defect structures with PBEsol, and then, with r²SCAN+rVV10, the best at each charge that the defect held. A relaxation stops, often at its first step in the second functional, once it is predicted to gain under 4 meV more in the first or 8 meV in the second, and that gain is counted. One that runs out of steps may have up to 50 meV left. The size correction (after Kumagai and Oba) uses a static permittivity taken as 10.9 to 16.6 by axis. In our DFT code's perturbation theory with r²SCAN a polar vibration is too near zero in frequency to fix the permittivity, and that vibration is taken as real and very soft. That functional gives this crystal a direct gap of only 0.34 eV, so the permittivity is a rough one, from a coarse k-mesh that avoids the points of high symmetry.", "VASP then ran DD-RSH-CAM on four of the defect's structures and on the perfect cell, with the atoms held. Those are the states that were stable in r²SCAN or might become so, and the hybrid hasn't tested any other charge. The valence-band top is the perfect cell's highest level, moved by r²SCAN's step from its k-point to the true top, and the gap of 1.0 eV is DD-RSH-CAM's by our DFT code. These values leave out spin–orbit coupling, which hardly changes the ground state's gap. DD-RSH-CAM's share of exact exchange falls from 100% at short range to 11% at long range, which is the inverse of the crystal's electronic permittivity, and is half way between at 0.4 Å.", "Only the nearest neighbours are listed, so longer bonds may be left out.", "The remaining notes are on the crystal's structure and ground state.", "r²SCAN+rVV10 puts Cu's and Ag's filled d levels too high, so such a compound's gap is typically 0.6 to 1.1 eV too narrow, and can close."], "caution": "Some of these results are doubtful; see the notes after them.", "structure": {"cell": {"a": 8.299, "b": 7.956, "c": 7.139, "beta": 124.1}, "sites": [["Ag", "4b", 0, 0.1998, 0], ["Hg", "2a", 0.4423, 0, 0.477], ["Ge", "2a", 0.9406, 0, 0.4612], ["Te", "2a", 0.3139, 0, 0.7557], ["S", "2a", 0.8216, 0, 0.6726], ["S", "4b", 0.3535, 0.2756, 0.2332]], "relaxed_in": "r²SCAN+rVV10", "starting_structure": "a calculated one from the Open Quantum Materials Database"}, "values": {"host_band_gap_eV": 0.97, "stable_charges": null, "transition_levels": [{"charges": "+2/0", "above_valence_band_eV": null, "below_conduction_band_eV": null}]}, "ground_state": {"method": "r²SCAN+rVV10", "program": "our DFT code", "energy_above_hull_meV_per_atom": 41, "magnetic_order": "none"}, "notes_on_the_results": {"notes": ["As the Fermi level rises through the gap, the defect's charge seems to go from +2 to 0. (+2/0) isn't settled: at a charge of +1, not every starting structure settled in the search for a distortion that traps its electron. Whatever that state's energy, the charges +2 and 0 cross 0.29 eV above the valence-band top and 0.68 eV below the conduction-band bottom. The charge of 0 may not be stable at all, since the state at a charge of +1 may lie lower. No negative state was found to be stable in the gap (though the crossing (0/−1) lies only 0.01 eV inside the conduction band).", "Counting from the valence-band top, the study from r²SCAN+rVV10's energies, in HSE06's gap of 0.8 eV, has (0/−2) at 0.70 eV. That puts (0/−2) 0.10 eV below HSE06's conduction-band bottom.", "At a charge of +2, its nearest Ge (at first 2.59 Å away) moves about 0.55 Å outwards, its nearest Hg (at first 2.73 Å away) moves about 0.9 Å outwards, and its 2 nearest Ag (at first 2.85 Å away) move about 0.1 Å outwards. At a charge of 0, one Hg atom nearby moves 1.1 Å towards the site, and then has 1 Ge at 2.66 Å, 2 S at 2.77 to 2.84 Å and 2 Ag at 3.26 to 3.29 Å.", "Not every starting structure settled in the search for a distortion that traps an electron at a charge of +2, so a lower state at a charge of +1 may have been missed."]}, "run_times": {"this_property": ["Our DFT code, r²SCAN DFPT permittivity and Born charges with their ground state (8 atoms, 200 k-points, further k-points of its own for the field's response): 1.9 min on 16 vCPUs (AMD EPYC).", "Our DFT code, RPA@r²SCAN dielectric matrix at one q-point with its ground state (8 atoms, 4 k-points, 814 empty bands, 150 eV screening cutoff): 31 s on 16 vCPUs (AMD EPYC).", "Our DFT code, DD-RSH-CAM single point, 2 runs (8 atoms, 75 k-points): 76 s to 1.7 min each on 16 vCPUs.", "Our DFT code, DD-RSH-CAM's screened stand-in single point with band energies (8 atoms, 75 k-points, bands at 4 k-points): 85 s on 16 vCPUs (AMD EPYC).", "Our DFT code, r²SCAN single point, 2 runs (8 atoms): 12 s (60 k-points) and 14 s (200 k-points) on 4 vCPUs.", "Our DFT code, r²SCAN single point with band energies (8 atoms, 128 k-points, bands at 173 k-points): 14 s on 16 vCPUs (AMD EPYC).", "Our DFT code, r²SCAN single point with band energies (8 atoms, 128 k-points, bands at 31 k-points): 16 s on 4 vCPUs (Intel Xeon 6975P-C).", "Our DFT code, HSE06 single point with band energies, 2 runs (8 atoms, 75 k-points): 67 s (bands at 5 k-points) and 78 s (bands at 4 k-points) on 16 vCPUs (AMD EPYC).", "Our DFT code, HSE06 single point (8 atoms, 75 k-points): 67 s on 16 vCPUs (AMD EPYC).", "Our DFT code, r²SCAN single point with band energies (8 atoms, 100 k-points, bands at 4 k-points): 12 s on 4 vCPUs (Intel Xeon).", "Our DFT code, r²SCAN DFPT permittivity and Born charges with their ground state (8 atoms, 45 k-points): 13 min on 4 vCPUs (Intel Xeon Platinum 8259CL).", "Our DFT code, r²SCAN DFPT Γ-point phonons with their ground state (8 atoms, 45 k-points): 52 min on 4 vCPUs (Intel Xeon).", "pydefect, finite-size charge corrections, 20 runs: 2 to 3 s each on 4 vCPUs, summing to 49 s.", "Its runs, timed or not, include those on the perfect crystal, and the semilocal search for the defect's structures."]}}